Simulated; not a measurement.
{"formula": "V0.35Ti0.65O2", "space_group": "Pnma", "property": "random alloy", "of": {"alloy": "V1-xTixO2", "x": 0.65}, "method": {"name": "r²SCAN+U (U = 1.4 eV on Ti and 1 eV on V) on a special quasirandom cell of 60 atoms, at 0 K and without the entropy of mixing; the gap is HSE06's without spin–orbit coupling, from that cell's highest filled level to its lowest empty one", "program": "The DFT code, and icet 4.0 for the arrangement", "known_error": "In our tests on seven magnetic oxides of Ti or V, HSE06's gap was 0.9 to 2.2 eV wider than the measured one."}, "notes": ["The gap is that of one small arrangement, whose outermost levels may lie on a few atoms, so it can differ in a larger cell.", "HSE06 can hold up the moments of an open d shell, and open a false gap in a compound that is really a metal, or make a real gap far too wide.", "r²SCAN+U can choose the wrong magnetic order for an end member, or give one to a crystal that really has none.", "The distances are means over each shared site's 6 nearest atoms.", "The formation energy is relative to Ti's fitted energy, V's fitted energy and O₂'s fitted energy.", "The TiO₂ on the hull lies 8 meV per atom below its usual form, which is in space group P4_2/mnm (COD 9001681)."], "caution": "Some of these results are doubtful; see the notes after them.", "structure": {"cell": {"a": 9.332, "b": 2.975, "c": 4.833}, "sites": [[{"V": 0.35, "Ti": 0.65}, "4c", 0.1365, 0.25, 0.0734], ["O", "4c", 0.2665, 0.25, 0.3638], ["O", "4c", 0.4737, 0.25, 0.7058]], "relaxed_in": "r²SCAN+U", "starting_structure": "one between the relaxed VO2 and TiO2, both begun in the structure of VO2, which is a measured one from the Crystallography Open Database"}, "values": {"band_gap_eV": 2.55, "mixing_energy_meV_per_atom": 1.3, "interaction_parameter_eV_per_shared_site": 0.017, "formation_energy_eV_per_atom": -2.942, "net_spin_moment_μB_per_atom": 0.12, "mean_sizes_of_spin_moments_in_atomic_spheres_μB": {"V": 0.78}, "density_g_per_cm3": 4.01, "volume_Å3_per_atom": 11.18, "volume_above_vegards_law_percent": 0.2, "mean_nearest_neighbour_distances_Å": {"V–O": 1.94, "Ti–O": 1.97}}, "ground_state": {"method": "r²SCAN+U", "program": "dft", "energy_above_hull_meV_per_atom": 67}, "notes_on_the_results": {"notes": ["Among measured and predicted phases the hull is of TiO2 (I4_1/amd) and VO2 (P2_1/c), and lies 66 meV per atom below the end members in this structure, from which the mixing energy is taken.", "The cell's spins were started in the ferromagnetic order that was found for VO2, with its ions' orbitals filled as in the end members. No other start was tried, so a lower state may exist, and a real alloy's spins may be disordered. The mixing energy is taken from each end member's own lowest state, which for TiO2 has no moments.", "A U can give moments to a compound with one d electron that really has none, as it does the metal SrVO₃, and VO₂, whose ions really pair. An end member here has similarly small moments, so the alloy's values may share that doubt.", "The structure is the supercell's average, in VO2's symmetry, and the atoms lie up to 0.10 Å from its sites. A learned potential took the relaxation's first steps, and DFT finished it."]}, "run_times": {"this_property": ["r²SCAN+U single point, 29 runs (12 atoms): from 8 s (36 k-points, spin-polarised, light settings) to 39 s (216 k-points, spin-polarised, light settings) on 4 vCPUs (AMD EPYC), summing to 8.5 min.", "r²SCAN+U single point, 23 runs (spin-polarised): from 7 s (24 atoms, 80 k-points, light settings) to 20 min (60 atoms, 140 k-points) on 16 vCPUs (AMD EPYC), summing to 26 min.", "r²SCAN+U search for the lowest filling of the orbitals, 4 runs (12 atoms, 30 k-points, spin-polarised, light settings): 10 s to 2.8 min each on 4 vCPUs (AMD EPYC), summing to 3.8 min.", "r²SCAN+U relaxation, 5 runs (spin-polarised): from 15 s (12 atoms, 140 k-points, 10 steps) to 22 min (60 atoms, 60 k-points, 7 steps) on 16 vCPUs (AMD EPYC), summing to 25 min.", "r²SCAN+U relaxation (12 atoms, 64 k-points, 6 steps): 11 s on 4 vCPUs (AMD EPYC).", "r²SCAN+U single point with band energies, 9 runs: from 7 s (12 atoms, 270 k-points, bands at 99 k-points) to 22 min (60 atoms, 140 k-points, bands at 79 k-points, spin-polarised) on 16 vCPUs, summing to 45 min.", "r²SCAN+U single point with band energies, 2 runs (12 atoms, 270 k-points): 10 s (bands at 7 k-points) and 11 s (bands at 12 k-points) on 4 vCPUs (AMD EPYC).", "The learned potential PET-MAD, first guess at the structure, which DFT may not use (12 atoms): 11 s on 4 vCPUs (AMD EPYC).", "The learned potential PET-OMat, relaxations of the shaken end members, with the choice of their supercell (60 atoms): 34 s on 4 vCPUs (AMD EPYC).", "icet and the learned potential PET-OMat, search for a special quasirandom structure, and its relaxation to start DFT from (60 atoms): 41 s on 4 vCPUs (AMD EPYC).", "r²SCAN+U relaxation, unconverged (60 atoms, 60 k-points, spin-polarised, 6 steps): 29 min on 16 vCPUs (AMD EPYC).", "HSE06 single point with band energies (60 atoms, 12 k-points, bands at 3 k-points, spin-polarised): 4.9 min on 32 vCPUs (AMD EPYC).", "Together these used 37 vCPU-hours.", "Its runs, timed or not, include those on its pure end members."]}}